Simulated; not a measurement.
{"formula": "NaV2O5", "space_group": "Pmmn", "property": "altermagnetism and spin splitting", "method": {"name": "r²SCAN+U (U = 1 eV on V)", "program": "dft", "known_error": "Its classing of a given order agreed with a second analysis for all 137 antiferromagnets in our tests, so it is as sure as the calculated order and structure."}, "notes": ["These values belong to the calculated collinear order, which may well not be the real one, and another order would have others.", "The remaining notes are on the crystal's structure and ground state.", "r²SCAN+U can choose the wrong magnetic order, or give one to a crystal that really has none.", "A U can give moments to a compound with one d electron that really has none, as it does the metal SrVO₃, and VO₂, whose ions really pair."], "values": {"is_altermagnet": false, "largest_spin_moment_within_a_sphere_μB": 0.39, "best_other_order_less_best_altermagnet_meV_per_magnetic_atom": -122}, "structure": {"origin_choice": 2, "cell": {"a": 3.591, "b": 11.263, "c": 4.814}, "sites": [["Na", "2a", 0.25, 0.25, 0.1385], ["V", "4e", 0.25, 0.5989, 0.3915], ["O", "2b", 0.25, 0.75, 0.519], ["O", "4e", 0.25, 0.0721, 0.4863], ["O", "4e", 0.25, 0.6162, 0.0596]], "relaxed_in": "r²SCAN+U (U = 1 eV on V)", "starting_structure": "a measured one from the Crystallography Open Database"}, "ground_state": {"method": "r²SCAN+U", "program": "dft", "energy_above_hull_meV_per_atom": 0, "magnetic_order": "antiferromagnetic"}, "notes_on_the_results": {"notes": ["In the calculated order, spins are opposed in half of the V–V pairs at 3.05 Å and in none at 3.40 Å. The real crystal's pattern can be another.", "It isn't an altermagnet, since a translation takes one spin's atoms to the other's, which makes the two spins' bands the same at every k-point. Of the orders that were searched, the best altermagnet lies 122 meV per V higher. That compares the best order of each sort on the structure and k-points of the search's rougher runs, and so leaves out what each gains by relaxing."]}}